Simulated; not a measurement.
{"formula": "YZnSbO", "space_group": "P4/nmm", "property": "infrared spectrum", "method": {"name": "r²SCAN, from the harmonic vibrations at Γ and the Born charges", "program": "dft", "known_error": "In our tests of r²SCAN on 200 measured infrared and Raman lines of 41 crystals, half of the frequencies were within 1.6% and nine in ten within 7%, soft ones worst, but no intensity was compared with a measurement."}, "notes": ["By symmetry, the optical modes are 2A1g + 2B1g + 4Eg, seen in Raman spectra alone; and 3A2u + 3Eu, seen in infrared spectra alone.", "Only a few kinds of bond are examined in naming a mode's motion, so it may also stretch others.", "The lines are at their harmonic, transverse frequencies. Stability away from Γ wasn't calculated. Intensities are areas, averaged over directions and for a mole of the formula as it's written. A relative one has the largest as 100, and is null where symmetry forbids the line. Brackets give the direction of the field that is absorbed. Only the main shares of the kinetic energy are given.", "The values leave out spin–orbit coupling.", "The remaining notes are on the crystal's structure and ground state.", "With spin–orbit coupling a gap in r²SCAN is usually too narrow, so it needn't be nearer the real one than the gap without."], "caution": "The crystal's structure or ground state is in some doubt; see the notes after the results.", "structure": {"origin_choice": 2, "cell": {"a": 4.068, "c": 9.431}, "sites": [["Y", "2c", 0.25, 0.25, 0.3916], ["Zn", "2a", 0.75, 0.25, 0], ["Sb", "2c", 0.25, 0.25, 0.8122], ["O", "2b", 0.75, 0.25, 0.5]], "relaxed_in": "r²SCAN", "starting_structure": "a calculated one from the Alexandria database"}, "values": {"infrared_active_lines": 6, "strongest_line_cm-1": 330, "its_intensity_km_per_mol": 1662, "total_intensity_km_per_mol": 3540, "highest_polar_longitudinal_frequency_cm-1": 521, "lines": [{"frequency_cm-1": 53, "symmetry": "Eu (⊥ c)", "relative_intensity": 3, "raman_active": false, "kinetic_energy": "Y 55%, Zn 22%, Sb 15%"}, {"frequency_cm-1": 64, "symmetry": "Eg", "relative_intensity": null, "raman_active": true, "kinetic_energy": "Sb 73%, Zn 26%"}, {"frequency_cm-1": 89, "symmetry": "A2u (∥ c)", "relative_intensity": 6, "raman_active": false, "kinetic_energy": "Y 61%, Sb 28%"}, {"frequency_cm-1": 123, "symmetry": "B1g", "relative_intensity": null, "raman_active": true, "kinetic_energy": "Zn 100%"}, {"frequency_cm-1": 132, "symmetry": "Eu (⊥ c)", "relative_intensity": 21, "raman_active": false, "kinetic_energy": "Zn 56%, Sb 43%"}, {"frequency_cm-1": 153, "symmetry": "A1g", "relative_intensity": null, "raman_active": true, "kinetic_energy": "Sb 99%"}, {"frequency_cm-1": 159, "symmetry": "Eg", "relative_intensity": null, "raman_active": true, "kinetic_energy": "Y 96%"}, {"frequency_cm-1": 163, "symmetry": "Eg", "relative_intensity": null, "raman_active": true, "kinetic_energy": "Zn 74%, Sb 24%"}, {"frequency_cm-1": 202, "symmetry": "A2u (∥ c)", "relative_intensity": 8, "raman_active": false, "kinetic_energy": "Zn 69%, Sb 28%"}, {"frequency_cm-1": 209, "symmetry": "A1g", "relative_intensity": null, "raman_active": true, "kinetic_energy": "Y 99%"}, {"frequency_cm-1": 330, "symmetry": "Eu (⊥ c)", "relative_intensity": 100, "raman_active": false, "kinetic_energy": "O 87%", "motion": "stretches Y–O"}, {"frequency_cm-1": 334, "symmetry": "B1g", "relative_intensity": null, "raman_active": true, "kinetic_energy": "O 100%", "motion": "stretches Y–O"}, {"frequency_cm-1": 410, "symmetry": "A2u (∥ c)", "relative_intensity": 76, "raman_active": false, "kinetic_energy": "O 88%", "motion": "stretches Y–O"}, {"frequency_cm-1": 462, "symmetry": "Eg", "relative_intensity": null, "raman_active": true, "kinetic_energy": "O 100%", "motion": "stretches Y–O"}]}, "ground_state": {"method": "r²SCAN", "program": "dft", "energy_above_hull_meV_per_atom": 13, "magnetic_order": "none"}, "notes_on_the_results": {"notes": ["The Born charges, as means over directions and each element's atoms, are 4.94 for Y, 1.57 for Zn, −2.92 for Sb and −3.59 for O. A line's dipole needn't follow from the mean Born charges, since their principal values run from 0.93 to 1.90 for Zn and from −3.34 to −2.10 for Sb.", "The remaining notes are on the crystal's structure and ground state.", "In r²SCAN, a gap as narrow as this crystal's is often half the real one, or less."]}, "run_times": {"this_property": ["r²SCAN DFPT Γ-point phonons, permittivity and Born charges with their ground state (8 atoms, 144 k-points, 784-point k-mesh for the density and further k-points of its own for the field's response): 71 s on 16 vCPUs (Intel Xeon)."]}}